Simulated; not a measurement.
{"formula": "C14H10N4O6S", "space_group": "P-1", "property": "band gap", "method": {"name": "HSE06, without phonons or spin–orbit coupling, but for the values that name the coupling", "program": "dft", "known_error": ""}, "notes": ["HSE06's band edges were sought on its k-mesh, at points where the ground state's bands lie at or near their edges, and where its own levels pointed to a narrower gap. So a place that symmetry doesn't fix is usually taken from those bands, and is only rough.", "Coordinates of k are in the reciprocal axes of the conventional cell."], "structure": {"cell": {"a": 6.897, "b": 9.451, "c": 11.571, "alpha": 72.46, "beta": 83.69, "gamma": 83.03}, "sites": [["C", "2i", 0.0261, 0.1876, 0.4885], ["C", "2i", 0.0882, 0.1919, 0.6867], ["C", "2i", 0.1084, 0.7285, 0.2901], ["C", "2i", 0.167, 0.7511, 0.4965], ["C", "2i", 0.15, 0.1563, 0.5817], ["C", "2i", 0.1822, 0.5792, 0.1291], ["C", "2i", 0.2019, 0.4727, 0.0679], ["C", "2i", 0.2333, 0.7154, 0.3926], ["C", "2i", 0.2186, 0.9618, 0.1432], ["C", "2i", 0.235, 0.7296, 0.0865], ["C", "2i", 0.2751, 0.4831, 0.9481], ["C", "2i", 0.309, 0.8016, 0.9674], ["C", "2i", 0.3436, 0.604, 0.8595], ["C", "2i", 0.3568, 0.7463, 0.8695], ["H", "2i", 0.0969, 1.0262, 0.0917], ["H", "2i", 0.1517, 0.3654, 0.1206], ["H", "2i", 0.2171, 0.9892, 0.228], ["H", "2i", 0.2657, 0.7311, 0.5672], ["H", "2i", 0.2971, 0.1051, 0.5715], ["H", "2i", 0.2754, 0.3822, 0.9215], ["H", "2i", 0.3316, 0.9178, 0.9497], ["H", "2i", 0.3566, 0.9913, 0.0916], ["H", "2i", 0.392, 0.5868, 0.772], ["H", "2i", 0.4135, 0.8267, 0.788], ["O", "2i", -0.0136, 0.1934, 0.2935], ["O", "2i", 0.1771, 0.1893, 0.8727], ["O", "2i", 0.2704, 0.1088, 0.3652], ["O", "2i", 0.3856, 0.0891, 0.7591], ["O", "2i", 0.492, 0.6078, 0.2968], ["O", "2i", 0.4607, 0.3489, 0.5354], ["N", "2i", 0.0982, 0.1611, 0.3768], ["N", "2i", 0.2031, 0.8031, 0.1699], ["N", "2i", 0.2244, 0.1555, 0.777], ["N", "2i", 0.4337, 0.6543, 0.3845], ["S", "2i", 0.0784, 0.5387, 0.2764]], "relaxed_in": "r²SCAN+rVV10", "starting_structure": "a measured one from the Crystallography Open Database"}, "values": {"band_gap_eV": 2.4, "gap_type": "indirect", "valence_top_at": "near k = (0.33, 0.25, −0.17)", "conduction_bottom_at": "zone-boundary point k = (0, 0.5, 0.5)", "least_direct_gap_eV": 2.44, "least_direct_gap_at": "near k = (−0.14, 0.5, 0.4)", "band_gap_with_spin_orbit_eV": 2.4}, "ground_state": {"method": "r²SCAN+rVV10", "program": "dft", "energy_above_hull_meV_per_atom": 536, "band_gap_eV": 1.73, "magnetic_order": "none"}, "notes_on_the_results": {"notes": ["Spin–orbit coupling doesn't change the gap in r²SCAN on this structure, and so is taken not to change HSE06's.", "The remaining notes are on the crystal's structure and ground state.", "Its volume ends 6% smaller than in the measured structure from which it began. The calculation leaves out thermal and zero-point expansion."]}, "run_times": {"this_property": ["HSE06 single point with band energies (70 atoms, 12 k-points, bands at 8 k-points): 51 s on 32 vCPUs (Intel Xeon).", "r²SCAN single point, 2 runs (70 atoms): 12 s (18 k-points) and 34 s (60 k-points) on 16 vCPUs.", "r²SCAN single point with band energies, 3 runs (70 atoms, 18 k-points): from 12 s (bands at 15 k-points) to 29 s (bands at 95 k-points) on 16 vCPUs (AMD EPYC), summing to 67 s.", "r²SCAN+SOC single point with band energies (70 atoms, 18 k-points, with a search for the band edges over many further k-points): 56 s on 16 vCPUs (Intel Xeon).", "Together these used 72 vCPU-minutes.", "Of these, the runs added for a study of the band edges with spin–orbit coupling (methods run: r²SCAN, r²SCAN+SOC) used 45 vCPU-minutes.", "A calculation may also rest on runs that weren't added for it."]}}